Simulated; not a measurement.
{"formula": "Cr2MnIr9", "space_group": "P-1", "property": "plasma frequency and Fermi velocity", "method": {"name": "r²SCAN", "program": "The DFT code and BoltzTraP2 26.3.1", "known_error": "In our tests on 28 metals, its plasma frequencies missed the measured ones by 13% in the median and were mostly too high, most of all in the magnets Fe and FeSn, at 1.7 and 2.6 times the measured."}, "notes": ["BoltzTraP2 interpolated the bands from 7256 irreducible k-points. The sums over the Fermi surface are at 300 K, without spin–orbit coupling. The plasma frequency is Drude's, unscreened. All electrons are taken to have one mean free path λ, which isn't calculated. Correlations that make electrons heavier are left out.", "These are the figures of the magnetic order that is given, and can change much with that order.", "The remaining notes are on the crystal's structure and ground state.", "r²SCAN puts the magnetic metals Cr, Fe and Co too low in energy beside many of their compounds, so one that has been made can seem unstable, most of all where that element is among its competing phases.", "r²SCAN can give a metal moments that are too large, or that the real one lacks, and can choose the wrong order."], "caution": "Some of these results are doubtful; see the notes after them.", "values": {"plasma_frequency_eV": 2.99, "rms_fermi_velocity_1e5_m_per_s": 2.5, "resistivity_times_mean_free_path_1e-16_ohm_m2": 15.3, "lowest_plasma_frequency_eV": 2.72, "highest_plasma_frequency_eV": 3.26, "resistivity_times_mean_free_path_along_best_axis_1e-16_ohm_m2": 12.7, "resistivity_times_mean_free_path_along_worst_axis_1e-16_ohm_m2": 18.6}, "structure": {"cell": {"a": 4.68, "b": 6.011, "c": 6.055, "alpha": 84.08, "beta": 82.76, "gamma": 82.56}, "sites": [["Cr", "2i", 0.2465, 0.913, 0.5823], ["Mn", "1a", 0, 0, 0], ["Ir", "1h", 0.5, 0.5, 0.5], ["Ir", "2i", 0.0052, 0.3291, 0.6656], ["Ir", "2i", 0.2461, 0.5865, 0.9149], ["Ir", "2i", 0.2524, 0.2432, 0.2563], ["Ir", "2i", 0.4964, 0.1639, 0.8345]], "relaxed_in": "r²SCAN", "starting_structure": "a calculated one from the Alexandria database"}, "ground_state": {"method": "r²SCAN", "program": "dft", "energy_above_hull_meV_per_atom": 96, "magnetic_order": "antiferromagnetic"}, "notes_on_the_results": {"notes": ["The plasma frequency is 3.26 eV at 8° from [101], 2.98 at 18° from [11−1] and 2.72 at 13° from [1−10], with a root mean square of 2.99. On their own k-mesh, these sums have 0.77 states per eV and atom at the Fermi level.", "The resistivity times λ is 12.7 × 10⁻¹⁶ Ω m² at 7° from [101], 15.6 at 11° from [11−1] and 18.6 at 14° from [1−10], with a harmonic mean of 15.3.", "These figures aren't quite converged: between the two densest k-meshes that were used, the lowest, the middle and the highest plasma frequency differ by 0.09, 0.13 and 0.10 eV, and their root mean square by 4%."]}, "run_times": {"this_property": ["r²SCAN single point with band energies, 50 runs (24 atoms, 288 k-points, spin-polarised): from 2.6 min (bands at 158 k-points) to 7.7 min (bands at 280 k-points) on 16 vCPUs (Intel Xeon), summing to 3.8 h.", "BoltzTraP2, band interpolation and Boltzmann transport, 4 runs (24 atoms): from 5 s (28 bands, 122 irreducible k-points) to 41 s (30 bands, 2,522 irreducible k-points) on 4 vCPUs (AMD EPYC), summing to 64 s.", "BoltzTraP2, band interpolation and Boltzmann transport (24 atoms, 30 bands, 7,256 irreducible k-points): 2.4 min on 32 vCPUs (AMD EPYC).", "Together these used 62 vCPU-hours."]}}